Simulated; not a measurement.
{"formula": "Na2TiV2O6", "space_group": "C2/m", "property": "Bader charges", "method": {"name": "r²SCAN+U (U = 1.4 eV on Ti and 1 eV on V), with Bader's analysis of the density", "program": "our DFT code", "known_error": "In our tests on over 100 crystals, our DFT code's and VASP's mean charges of an element differed by 0.01 e in the median, and by about 0.3 e at most, in perchlorates, where our DFT code's match a calculation with all the electrons."}, "notes": ["A Bader charge is not an oxidation state: in a salt it's usually smaller, and in an alloy it also counts how the atoms share the space.", "Our own script averages the atoms' charges, and gives any maximum of the density on a bond between two like atoms of a non-metal or metalloid to those atoms.", "The remaining notes are on the crystal's structure and ground state.", "In our tests on oxides, the gap in r²SCAN with a U missed measured ones by 0.5 eV on average, and was about as often too wide as too narrow.", "r²SCAN+U can choose the wrong magnetic order, or give one to a crystal that really has none."], "values": {"mean_charges_e": {"Na": 0.88, "Ti": 2.35, "V": 1.91, "O": -1.32}, "mean_basin_volumes_Å3": {"Na": 8.1, "Ti": 6.8, "V": 7.9, "O": 14.4}}, "structure": {"cell": {"a": 5.207, "b": 8.849, "c": 5.748, "beta": 108.15}, "sites": [["Na", "4g", 0, 0.1706, 0], ["Ti", "2c", 0, 0, 0.5], ["V", "4h", 0, 0.3347, 0.5], ["O", "4i", 0.2587, 0, 0.3098], ["O", "8j", 0.2195, 0.1663, 0.6924]], "relaxed_in": "r²SCAN+U (U = 1.4 eV on Ti and 1 eV on V)", "starting_structure": "a calculated one from the Alexandria database"}, "ground_state": {"method": "r²SCAN+U", "program": "our DFT code", "energy_above_hull_meV_per_atom": 6, "magnetic_order": "antiferromagnetic"}, "run_times": {"this_property": ["Our DFT code, r²SCAN+U single point with Bader charges (22 atoms, 180 k-points, spin-polarised): 40 s on 16 vCPUs (Intel Xeon)."]}}